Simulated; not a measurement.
{"property": "hyperfine couplings of a paramagnetic defect, as ESR and ENDOR would see them", "host": "diamond", "formula": "C", "defect": "Cl on a site of C", "symbol": "Cl_C", "charge": -1, "spin_S": "1", "method": "Every coupling is calculated by DFT, and not measured, in the plane-wave PAW program VASP 6.6.1 (a patched build), with the tensors as in Szász, Hornos, Marsman and Gali (Phys. Rev. B 88, 075202). Each is under its method's name: the screened hybrid HSE06; DD-PBE0, an unscreened hybrid with a share of 1/ε∞ = 0.173 of exact exchange (with ε∞ from r²SCAN in our DFT code); the meta-GGA r²SCAN; or the GGA PBEsol. With less exact exchange a trapped carrier tends to spread further. The cell has 216 sites, on r²SCAN's lattice from our DFT code, with the Γ point alone, a cutoff of 400 eV and the PAW files C and Cl_GW. The starting structure and the spin came from an earlier search over sites, shapes and spins, in r²SCAN and HSE06 in our DFT code. HSE06 relaxed it at that spin, aiming at forces under 0.05 eV/Å. Each method was then made self-consistent at that one structure and spin, from HSE06's orbitals. The contact term includes VASP's perturbative term for the core's polarisation at C, which VASP finds with a GGA's potential in every method. It leaves out the frozen core's polarisation at Cl. The calculation is scalar-relativistic, with no spin–orbit coupling, and so has no g shift and no orbital term. It has no vibrations either. Nuclear spins, moments and abundances are from EasySpin's table, after Stone (IAEA INDC(NDS)-0658 and 0650).", "lab_check": "For nuclei other than transition-metal guests' own, the method passed its check against 73 measured couplings of 45 centres: HSE06's median error in a coupling's size was 7%, with 65 within 30%. DD-PBE0's was 7%, r²SCAN's 10% and PBEsol's 19%. HSE06's median error in 16 measured quadrupole couplings' sizes was 8%, and 58 of 71 centres had the point group of their source's model. Signs weren't checked, and many of the measured values were read from abstracts or from others' tables. Another 8 measured centres have no finished calculation.", "known_error": "In tests in HSE06 on a few centres, the largest coupling of the atom with the most spin changed by up to 7% in a cell twice as large (5 centres, in SiC, AlN, Si₃N₄ and HfO₂), by up to 3% with a higher cutoff and finer grids (9 centres), and by under 1% when relaxed further (10). In the first two of those tests, weaker couplings changed by up to 11% and 6%. All of those were at the Γ point. For five more centres in smaller cells of InGaZnO₄, In₂O₃ and ZnO, three of them at a mean-value point, the higher cutoff and finer grids changed none by over 4%. In narrower gaps the spin reaches further, and the errors are larger: for Se⁺ in Si, in PBEsol, 512 sites on a mesh changed the nearest Si's coupling by about 20%, and a weaker one by over a factor of two. Each PAW file was tested on a few small radicals or free ions, against all-electron X2C in PySCF in the same functional, with the coupling's operator by our own code. Each isotope below has VASP's error in a for the worst test with s-like spin, and for the worst with pure p or d spin, whose a comes from polarisation alone, where there was such a test. Those errors are percentages of the all-electron HSE06 value, and a positive one lies on the side away from zero. With p or d spin, much of r²SCAN's and PBEsol's difference from HSE06 in a is this error in the core's treatment, so b and the atoms' spins compare the functionals more fairly. The field gradients weren't tested in that way. Quadrupole couplings of B, Zn, Ga, Ge and In may be somewhat off. Searching 47 defects again, with three times the random moves, found a state that was over 0.1 eV lower at 5 of their 154 stable charges (3%), all in oxides.", "definitions": "Couplings are for H = S·A·I, with the state's whole spin S, and include the sign of the isotope's magnetic moment. The isotropic part a is the contact term. The axial part b is half of the dipolar principal value of largest size, so an axial tensor has a + 2b along its axis and a − b across it. At g = 2, 28.0 MHz splits a line by 1 mT. Vzz is the electric field gradient's principal value of largest size, and η is |Vxx − Vyy|/|Vzz|. In the methods other than HSE06, b and Vzz are from the principal values whose axes lie nearest to HSE06's. An atom's spin is the net spin, in electrons, of all the space that is nearer to it than to any other atom, so a vacancy's is shared among its neighbours. The parts by angular momentum are those within its PAW sphere, which misses much of a diffuse orbital and can take in some of a neighbour's. Places are in Å from the defect's middle. They and the axes are in the Cartesian frame of the primitive cell below. A small v is a vacancy.", "notes": ["Another state, with S = 0, was relaxed too, and in HSE06 lies 0.24 eV above this one."], "structure_in_HSE06": {"in_words": "One Cl lies 0.41 Å from a 4-fold site of C, with 4 C at 1.73 to 2.08 Å.", "atoms_as_element_x_y_z_spin": ["Cl 0.00 0.00 0.00 0.37", "C 0.60 1.15 1.15 0.03", "C 0.60 -1.15 -1.15 0.03", "C -1.46 1.04 -1.05 0.54", "C -1.46 -1.05 1.04 0.54"]}, "spin_on_all_atoms_by_element": {"HSE06": {"C": 1.63, "Cl": 0.37}, "DD-PBE0": {"C": 1.63, "Cl": 0.37}, "r²SCAN": {"C": 1.65, "Cl": 0.35}, "PBEsol": {"C": 1.64, "Cl": 0.36}}, "isotopes": {"³⁵Cl": {"I": "3/2", "γ/2π_MHz/T": 4.177, "Q_barn": -0.0817, "natural_abundance_percent": 75.78, "tests_on_radicals": {"with s-like spin": {"all_electron_a_in_HSE06_MHz": 75.1, "VASP's_error_percent": {"HSE06": 2, "r²SCAN": -10, "PBEsol": 9}}, "with pure p spin": {"all_electron_a_in_HSE06_MHz": -17.0, "VASP's_error_percent": {"HSE06": -28, "r²SCAN": 82, "PBEsol": -97}}, "VASP's_error_in_b_in_HSE06_percent": 0}}, "¹³C": {"I": "1/2", "γ/2π_MHz/T": 10.708, "natural_abundance_percent": 1.07, "tests_on_radicals": {"with s-like spin": {"all_electron_a_in_HSE06_MHz": 288, "VASP's_error_percent": {"HSE06": 1, "r²SCAN": 9, "PBEsol": 5}}, "with pure p spin": {"all_electron_a_in_HSE06_MHz": 83.2, "VASP's_error_percent": {"HSE06": 5, "r²SCAN": 40, "PBEsol": 19}}, "VASP's_error_in_b_in_HSE06_percent": 3}}}, "about_the_shells": "No symmetry was imposed on the runs. The approximate point group has those of the crystal's operations that keep the nearby atoms within 0.07 Å (0.2 Å in a flexible network, if its bonds match), and the main spins and their couplings within 15%, in HSE06 or on a mesh if one was run. Spins and tensors are averaged over it, since the supercell and its k-point often have less symmetry than the defect. Where they split like nuclei by more than that, the group found is too low. A shell is the nuclei of one element that lie about as far from the defect's middle and whose principal values match within about 5% of the largest, by symmetry or by chance. Its values are their mean, and its place, neighbours and axis are those of one of them. Only the defect's own atoms, those with the most spin and the most strongly coupled are given, and none that lies nearly as close to the defect's image in the next cell. The values are for one frozen structure, whose spin can be gathered on fewer atoms than ESR finds. A real centre that hops or tunnels between like distortions shows their average, and one on another of the host's sites may differ.", "approximate_point_group": "C2v", "shells": [{"nucleus": "³⁵Cl", "count": 1, "role": "the defect's own", "place_Å": "0.00 0.00 0.00", "from_the_nearest_atom_with_the_most_spin_Å": 2.08, "neighbours": "4 C at 1.73 to 2.08 Å", "spin_on_each_atom": {"HSE06": 0.368, "DD-PBE0": 0.367, "r²SCAN": 0.354, "PBEsol": 0.362}, "spin_in_its_sphere_in_HSE06": {"s": 0.057, "p": 0.263, "d": 0.039}, "isotropic_a_MHz": {"HSE06": 260, "DD-PBE0": 250, "r²SCAN": 250, "PBEsol": 225}, "axial_b_MHz": {"HSE06": -17.5, "DD-PBE0": -17.4, "r²SCAN": -16.1, "PBEsol": -16.8}, "principal_values_in_HSE06_MHz": [284, 272, 225], "axis_of_b_in_HSE06": "0.00 0.71 0.71", "quadrupole_coupling_eQVzz/h_MHz": {"HSE06": -59.8, "DD-PBE0": -57.7, "r²SCAN": -57.6, "PBEsol": -50.3}, "η_in_HSE06": 0.03}, {"nucleus": "¹³C", "count": 2, "role": "the one with the most spin in HSE06", "place_Å": "-1.46 1.04 -1.05", "neighbours": "3 C at 1.48 to 1.49 Å and 1 Cl at 2.08 Å", "spin_on_each_atom": {"HSE06": 0.544, "DD-PBE0": 0.529, "r²SCAN": 0.544, "PBEsol": 0.474}, "spin_in_its_sphere_in_HSE06": {"s": 0.036, "p": 0.354}, "isotropic_a_MHz": {"HSE06": 90.3, "DD-PBE0": 84.4, "r²SCAN": 109, "PBEsol": 68.7}, "core's_part_of_a_in_HSE06_MHz": -39.1, "axial_b_MHz": {"HSE06": 32.9, "DD-PBE0": 32.2, "r²SCAN": 34.2, "PBEsol": 28.8}, "principal_values_in_HSE06_MHz": [156, 57.7, 57.2], "axis_of_b_in_HSE06": "0.60 -0.56 0.56"}, {"nucleus": "¹³C", "count": 4, "place_Å": "-3.10 0.88 -2.69", "from_the_nearest_atom_with_the_most_spin_Å": 2.33, "neighbours": "4 C at 1.53 to 1.55 Å", "spin_on_each_atom": {"HSE06": 0.029, "DD-PBE0": 0.029, "r²SCAN": 0.029, "PBEsol": 0.028}, "spin_in_its_sphere_in_HSE06": {"s": 0.005, "p": 0.012}, "isotropic_a_MHz": {"HSE06": 18.7, "DD-PBE0": 18.4, "r²SCAN": 19.8, "PBEsol": 17.5}, "core's_part_of_a_in_HSE06_MHz": -0.91, "axial_b_MHz": {"HSE06": 1.45, "DD-PBE0": 1.42, "r²SCAN": 1.48, "PBEsol": 1.29}, "principal_values_in_HSE06_MHz": [21.6, 17.3, 17.2], "axis_of_b_in_HSE06": "0.58 -0.57 0.58"}, {"nucleus": "¹³C", "count": 2, "place_Å": "2.23 -0.87 0.87", "from_the_nearest_atom_with_the_most_spin_Å": 3.7, "neighbours": "4 C at 1.53 to 1.59 Å", "spin_on_each_atom": {"HSE06": 0.012, "DD-PBE0": 0.013, "r²SCAN": 0.013, "PBEsol": 0.015}, "spin_in_its_sphere_in_HSE06": {"s": 0.004, "p": 0.003}, "isotropic_a_MHz": {"HSE06": 15.2, "DD-PBE0": 15.8, "r²SCAN": 16.6, "PBEsol": 18.3}, "core's_part_of_a_in_HSE06_MHz": 0.12, "axial_b_MHz": {"HSE06": 0.53, "DD-PBE0": 0.52, "r²SCAN": 0.48, "PBEsol": 0.52}, "principal_values_in_HSE06_MHz": [16.2, 14.7, 14.6], "axis_of_b_in_HSE06": "0.98 -0.15 0.15"}, {"nucleus": "¹³C", "count": 4, "place_Å": "-2.20 0.00 -1.80", "from_the_nearest_atom_with_the_most_spin_Å": 1.48, "neighbours": "4 C at 1.48 to 1.56 Å", "spin_on_each_atom": {"HSE06": -0.003, "DD-PBE0": -0.001, "r²SCAN": -0.006, "PBEsol": 0.005}, "spin_in_its_sphere_in_HSE06": {"s": -0.004, "p": -0.017}, "isotropic_a_MHz": {"HSE06": -12.0, "DD-PBE0": -10.9, "r²SCAN": -12.4, "PBEsol": -7.84}, "core's_part_of_a_in_HSE06_MHz": 1.62, "axial_b_MHz": {"HSE06": 0.5, "DD-PBE0": 0.53, "r²SCAN": 0.51, "PBEsol": 0.58}, "principal_values_in_HSE06_MHz": [-12.9, -12.1, -11.0], "axis_of_b_in_HSE06": "0.54 0.31 0.78"}, {"nucleus": "¹³C", "count": 2, "place_Å": "-1.30 2.69 -2.69", "from_the_nearest_atom_with_the_most_spin_Å": 2.33, "neighbours": "4 C at 1.53 to 1.55 Å", "spin_on_each_atom": {"HSE06": 0.017, "DD-PBE0": 0.017, "r²SCAN": 0.017, "PBEsol": 0.017}, "spin_in_its_sphere_in_HSE06": {"s": 0.003, "p": 0.006}, "isotropic_a_MHz": {"HSE06": 9.39, "DD-PBE0": 9.31, "r²SCAN": 10.3, "PBEsol": 9.17}, "core's_part_of_a_in_HSE06_MHz": -0.39, "axial_b_MHz": {"HSE06": 0.82, "DD-PBE0": 0.8, "r²SCAN": 0.83, "PBEsol": 0.73}, "principal_values_in_HSE06_MHz": [11.0, 8.73, 8.41], "axis_of_b_in_HSE06": "-0.46 0.63 -0.63"}, {"nucleus": "¹³C", "count": 4, "place_Å": "-1.30 2.69 0.90", "from_the_nearest_atom_with_the_most_spin_Å": 2.56, "neighbours": "4 C at 1.53 to 1.56 Å", "spin_on_each_atom": {"HSE06": 0.011, "DD-PBE0": 0.011, "r²SCAN": 0.012, "PBEsol": 0.012}, "spin_in_its_sphere_in_HSE06": {"s": 0.002, "p": 0.005}, "isotropic_a_MHz": {"HSE06": 8.67, "DD-PBE0": 8.74, "r²SCAN": 9.28, "PBEsol": 9.27}, "core's_part_of_a_in_HSE06_MHz": -0.36, "axial_b_MHz": {"HSE06": 0.69, "DD-PBE0": 0.68, "r²SCAN": 0.7, "PBEsol": 0.63}, "principal_values_in_HSE06_MHz": [10.0, 8.11, 7.85], "axis_of_b_in_HSE06": "0.20 0.90 0.38"}, {"nucleus": "¹³C", "count": 4, "place_Å": "-3.98 0.00 -3.57", "from_the_nearest_atom_with_the_most_spin_Å": 3.72, "neighbours": "4 C at 1.53 to 1.54 Å", "spin_on_each_atom": {"HSE06": 0.01, "DD-PBE0": 0.01, "r²SCAN": 0.011, "PBEsol": 0.011}, "spin_in_its_sphere_in_HSE06": {"s": 0.002, "p": 0.005}, "isotropic_a_MHz": {"HSE06": 7.69, "DD-PBE0": 7.86, "r²SCAN": 8.53, "PBEsol": 8.73}, "core's_part_of_a_in_HSE06_MHz": -0.35, "axial_b_MHz": {"HSE06": 0.59, "DD-PBE0": 0.59, "r²SCAN": 0.62, "PBEsol": 0.56}, "principal_values_in_HSE06_MHz": [8.87, 7.16, 7.04], "axis_of_b_in_HSE06": "0.59 0.53 0.61"}], "zero_field_splitting": {"about": "It's for H = D(Sz² − S(S+1)/3) + E(Sx² − Sy²), and has only the electrons' magnetic dipole interaction, in one spin-polarised determinant. That leaves out spin–orbit coupling, which matters beside heavier atoms, or where two spins share one atom or a diatomic. It isn't corrected for spin contamination, which can change it by tens of per cent. A D or an E under about 150 MHz can be wholly the supercell's, and where E is near D/3, D's sign means little. Unless symmetry makes it zero, a small E beside a large D is rough, and is given only as a bound. It missed its check against 8 measured centres in diamond, SiC and h-BN: HSE06's median error in D's size was 42%, with 6 too large, and PBEsol's was 23%.", "D_MHz": {"HSE06": 4084, "DD-PBE0": 3941, "r²SCAN": 3832, "PBEsol": 3581}, "size_of_E_MHz": {"HSE06": 704, "DD-PBE0": 649, "r²SCAN": 761, "PBEsol": 489}, "axis_in_HSE06": "0.00 0.71 0.71"}, "agreement_between_methods": {"about": "Each is against HSE06. The overlap is 1 − Σ|s − s′|/Σ(|s| + |s′|) over all atoms, and is 1 where their spins are the same. The counts and the mean are over the shells above that have a principal value of 5 MHz or more in HSE06, and the mean is of the changes' sizes, in the principal value whose axis lies nearest to that of HSE06's largest.", "DD-PBE0": {"overlap_of_the_atoms'_spins": 0.98, "shells_with_the_same_sign_of_a": "8 of 8", "same_strongest_shell": true, "mean_change_in_the_largest_principal_value_percent": 3}, "r²SCAN": {"overlap_of_the_atoms'_spins": 0.98, "shells_with_the_same_sign_of_a": "8 of 8", "same_strongest_shell": true, "mean_change_in_the_largest_principal_value_percent": 7}, "PBEsol": {"overlap_of_the_atoms'_spins": 0.93, "shells_with_the_same_sign_of_a": "8 of 8", "same_strongest_shell": true, "mean_change_in_the_largest_principal_value_percent": 14}}, "host_crystal": {"space_group": "Fd-3m", "primitive_cell_Å": ["0.0000 1.7799 -1.7799", "-1.7799 -1.7799 0.0000", "0.0000 1.7799 1.7799"], "supercell_matrix": [[-3, 0, 3], [-3, 0, -3], [-3, -6, -3]], "nearest_image_Å": 10.7}, "run_times": ["a rough start in PBEsol or PBEsol+U, an HSE06 relaxation, and the couplings in HSE06 and then in the three other methods, in VASP (216 atoms): 2,315 s on 16 vCPUs (Intel Xeon).", "a rough start in PBEsol or PBEsol+U and an HSE06 relaxation of the other state, in VASP (216 atoms): 1,562 s on 16 vCPUs (AMD EPYC)."]}